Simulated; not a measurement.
{"formula": "Ba3MnSb2O6", "space_group": "P-3m1", "property": "lattice thermal conductivity", "of": {"temperature_K": 300}, "method": {"name": "the phonons' Boltzmann equation with three-phonon, four-phonon and isotope scattering but none by electrons or spins, and wave-like tunnelling between branches, on forces from r²SCAN+U", "program": "The DFT code, phono3py 4.13 and FourPhonon 1.3, with our own scripts for the force constants", "known_error": "In our test on six metals, against the lattice's part in published calculations that have the electrons' scattering, three came within 15% and three were about 2 to 4 times too high, and four carbides and nitrides that we checked for their high values were 4 to 9 times too high."}, "notes": ["The crystal is taken as perfectly ordered, and any mixing of its elements on one kind of site, as in a solid solution, would usually lower the conductivity, and greatly if their masses differ widely.", "The conductivity is a mean over directions, for the perfect lattice as it is at 0 K, whether or not that survives to this temperature.", "The force constants were fitted to the forces in 46 randomly displaced supercells, without the long-range forces of Born charges, which need a gap.", "The strongest bonds set the cubic forces' share, which says little of a loosely held atom.", "The carriers' medians are weighted by the heat that each mode carries, and that of the free path needn't be the product of the other two. These medians follow whichever modes still carry the heat, so more scattering can raise them.", "Branches are counted from the lowest at each wavevector.", "The phonons' mesh has 729 wavevectors, and a listed mode's share of the heat is that of all its equivalent wavevectors together. The modes nearest Γ also stand for the longer waves that the mesh misses, so their shares, and those of the lowest frequencies, depend on the mesh.", "Tunnelling between branches is in the conductivity, and is left out of the shares of the heat and of the medians.", "An element's sites are numbered in the order in which the structure lists them.", "The heat capacity and the diffusivity too are the vibrations' alone.", "The supercells' electrons are smeared by 0.2 eV, which weakens any anomaly that comes from the Fermi surface.", "Wavevectors q are in the reciprocal axes of the conventional cell.", "The values leave out spin–orbit coupling.", "The remaining notes are on the crystal's structure and ground state.", "A non-collinear magnetic order, of which none was calculated, may be lower.", "r²SCAN+U can choose the wrong magnetic order, or give one to a crystal that really has none."], "caution": "Some of these results are doubtful; see the notes after them.", "structure": {"cell": {"a": 5.887, "c": 7.021}, "sites": [["Ba", "1a", 0, 0, 0], ["Ba", "2d", "1/3", "2/3", 0.3586], ["Mn", "1b", 0, 0, 0.5], ["Sb", "2d", "1/3", "2/3", 0.8509], ["O", "6i", 0.1723, 0.8277, 0.6834]], "relaxed_in": "r²SCAN+U (U = 1.7 eV on Mn)", "starting_structure": "a calculated one from the Alexandria database"}, "values": {"conductivity_W_per_m_K": 2.3, "isotopically_pure_conductivity_W_per_m_K": 2.3, "conductivity_in_100_nm_grains_W_per_m_K": 1.8, "conductivity_by_axis_within_one_100_nm_grain_W_per_m_K": {"a": 1.9, "b": 1.9, "c": 1.6}, "frequency_below_which_heat_is_carried_in_100_nm_grains_cm-1": {"50%": 55, "90%": 161}, "percent_of_heat_by_the_lowest_three_branches_in_100_nm_grains": 71, "lattice_thermal_diffusivity_mm2_per_s": 1.1, "isochoric_heat_capacity_MJ_per_m3_K": 2.09, "heat_carriers": {"median_free_path_nm": 21, "median_speed_km_per_s": 2.4, "median_lifetime_ps": 8.3, "percent_of_heat_capacity_that_carries_half_the_heat": 0.89}, "frequency_below_which_heat_is_carried_cm-1": {"50%": 47, "90%": 142}, "percent_of_heat_by_frequency_cm-1": {"0 to 25": 8, "25 to 50": 44, "50 to 75": 26, "75 to 100": 5, "100 to 125": 4, "125 to 150": 3, "150 to 175": 2, "175 to 200": 1, "200 to 225": 1, "over 225": 5}, "percent_of_heat_by_branch": {"1": 24, "2": 29, "3": 25, "4": 2, "5": 1, "6": 1, "7 to 36": 18}, "modes_that_carry_the_most_heat": [{"branch": 3, "at": "q = (1/9, 0, 0)", "equivalent_wavevectors": 6, "frequency_cm-1": 34, "speed_km_per_s": 4.3, "lifetime_ps": 19, "percent_of_heat": 5.5}, {"branch": 3, "at": "q = (0, 0, 1/9)", "equivalent_wavevectors": 2, "frequency_cm-1": 27, "speed_km_per_s": 4.9, "lifetime_ps": 49, "percent_of_heat": 4.3}, {"branch": 2, "at": "q = (0, 1/9, 1/9)", "equivalent_wavevectors": 6, "frequency_cm-1": 28, "speed_km_per_s": 3.0, "lifetime_ps": 28, "percent_of_heat": 3.1}, {"branch": 2, "at": "q = (1/9, 0, 1/9)", "equivalent_wavevectors": 6, "frequency_cm-1": 26, "speed_km_per_s": 3.0, "lifetime_ps": 27, "percent_of_heat": 3.1}, {"branch": 3, "at": "q = (0, 1/9, 1/9)", "equivalent_wavevectors": 6, "frequency_cm-1": 37, "speed_km_per_s": 3.8, "lifetime_ps": 16, "percent_of_heat": 2.8}, {"branch": 2, "at": "q = (1/9, 0, 0)", "equivalent_wavevectors": 6, "frequency_cm-1": 20, "speed_km_per_s": 2.7, "lifetime_ps": 24, "percent_of_heat": 2.8}, {"branch": 3, "at": "q = (1/9, 0, 1/9)", "equivalent_wavevectors": 6, "frequency_cm-1": 40, "speed_km_per_s": 4.0, "lifetime_ps": 14, "percent_of_heat": 2.7}, {"branch": 1, "at": "q = (1/9, 0, 0)", "equivalent_wavevectors": 6, "frequency_cm-1": 17, "speed_km_per_s": 2.4, "lifetime_ps": 26, "percent_of_heat": 2.3}], "heat_capacity_weighted_anharmonic_linewidth_percent_of_frequency": 3.9, "cubic_forces_at_classical_thermal_displacements_percent_of_harmonic": 24, "four_phonon_percent_of_heat_carrying_phonons_scattering": 8, "tunnelling_percent_of_conductivity": 11}, "ground_state": {"method": "r²SCAN+U", "program": "dft", "energy_above_hull_meV_per_atom": 106, "magnetic_order": "antiferromagnetic", "kind_of_order_is_decided_in_this_method": false}, "notes_on_the_results": {"notes": ["The conductivity is the same in every direction, to within 0.1%.", "The forces are those of the antiferromagnetic state that was calculated, at 0 K. Its spins or orbitals then have less symmetry than the crystal, so the fit averages the force constants over their domains, and misses the harmonic forces by 1.4%. Heat that the spins carry is left out, and so is their scattering of phonons. That scattering would lower the lattice's part, above all where the spins are disordered.", "In r²SCAN+U the crystal has no gap, or one of under 0.1 eV. Heat that electrons carry, which is most of a good metal's, is left out, and so is their scattering of phonons. In our test, InAs, InSb and black phosphorus, whose calculated gaps are under 0.1 eV, came within 13% of their measured conductivities. Cu, TiC and θ-TaN came within 15% of the lattice's part in published calculations that have that scattering, but W was 4 times as high. Al was about 2 to 3.5 times as high as published even without it. TiN, HfN, TaC and NbC, which were checked for their high values, were 4 to 9 times as high as published lattice parts.", "The conductivity would be 8% higher without four-phonon scattering, and unchanged in the relaxation-time approximation.", "Our own correction for the longest sound waves, which phono3py's mesh samples poorly, gives 11% of the conductivity.", "The grains' walls are taken to scatter every phonon. The conductivity in grains includes 0.26 W/(m K) of tunnelling, which was calculated again with the walls' scattering added to the modes' widths. The values by axis within one grain include tunnelling.", "Tunnelling isn't calculated again for the mean values without four-phonon scattering and with one isotope of each element, but is held at 0.26 W/(m K).", "By the fitted force constants, the lowest optical mode at Γ is 89 cm⁻¹, moving the atoms mostly perpendicular to c, with 90% of its kinetic energy on Ba (50% on Ba2 and 40% on Ba1); and the lowest mode of the waves that double the cell, at A, is 50 cm⁻¹, moving the atoms mostly perpendicular to c, with 64% of its kinetic energy on Ba (64% on Ba2) and 17% on Sb. A mode can be low because its atoms are heavy, so these shares needn't show which atom is held most loosely.", "A separate calculation of its harmonic spectrum, by frozen waves, found no imaginary mode at its own wavevectors.", "The remaining notes are on the crystal's structure and ground state.", "The magnetic order is undecided, since the lowest states are too close to rank with confidence.", "In its magnetic order, a distortion shifts atoms by up to 0.01 Å, which is averaged out in the structure that is given.", "The crystal comes out as a metal with its U, which suits insulators: a U favours moments, and an order of charges or orbitals that would open a gap can be missed."]}, "run_times": {"this_property": ["Drawing of randomly displaced supercells: 2 s on 4 vCPUs (Intel Xeon).", "r²SCAN+U single point, 50 runs (spin-polarised): from 2.4 min (72 atoms, 18 k-points) to 19 min (120 atoms, 32 k-points) on 16 vCPUs (AMD EPYC), summing to 4.9 h.", "phono3py and FourPhonon, phonon Boltzmann transport with three-phonon scattering and randomly sampled four-phonon processes, after a fit of force constants to given forces (12 atoms, 729 three-phonon q-points): 4.2 min on 16 vCPUs (AMD EPYC).", "Together these used 80 vCPU-hours."]}}